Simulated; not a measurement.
{"fragment": "B2", "formula": "B2", "face": "Ir(211)", "about": "Part of a survey of atoms and small clusters of C, B, Si and P, some with N or O, which a precursor or co-reactant might leave in the thermal atomic layer deposition of Ir on itself. The slab was cut from the crystal at rev-vdW-DF2's lattice (a = 3.859 Å), and is 8.5 Å thick, with its lowest 50% of atoms held. It has (111) terraces three atoms wide, between (100) steps. In rev-vdW-DF2's tests of this slab with Cl, CO and an adatom, a finer k-mesh than the energies' moved an energy of adsorption by up to 0.008 eV (0.4%), a wider cell (where the site was the same) by 0.009 eV (0.5%), and more held layers by 0.02 eV (1.2%), where the percentages are of those energies' mean size.", "method": "Plane-wave PAW DFT. rev-vdW-DF2 made the structures and vibrations, from starts that learned potentials proposed, and r²SCAN+rVV10, optB88-vdW and RPBE are single points on those structures. optB88-vdW is close kin to rev-vdW-DF2, so their agreement shows little, and RPBE has no dispersion, so it binds large fragments too weakly. A star marks what is adsorbed. Each fragment is alone in its cell on a clean face, where a film that grows is crowded and rough. Energies are electronic, with no zero-point energy unless they say so. The slab is Ir72, with its lowest 36 atoms held, in a cell of 1.09 nm² by 22.5 Å, with a dipole correction. Its k-mesh is 2×2 shifted for structures and 3×3 shifted for energies, which are extrapolated from a Gaussian smearing of 0.2 eV. Each energy had a search for lower electronic states. rev-vdW-DF2's also tested for a magnet, and the other methods have spin only where it found one. Free molecules and solids were relaxed in rev-vdW-DF2 too, in cells and meshes of their own, and each method has one cutoff for them and the slab. Atoms count as bonded within 1.22 times the sum of their covalent radii plus 0.1 Å, and hollows of different stacking aren't told apart. Wavenumbers are with the slab held still, so by the reduced mass the stretch of a bond to one of its atoms is too low, by up to about half where that atom is much the lighter.", "search": "The learned potential PET-MAD relaxed 40 starts, which were made by docking it at random sites. It then tried 16 changes to the lowest. Another learned potential relaxed 48 more starts. DFT relaxed 4 of the proposed structures.", "known_errors": ["Against 9 binding energies of H, O and small molecules on Ru, Rh and Ir, derived from measurements, the mean absolute error was 0.33 eV (29% of the mean size) in rev-vdW-DF2, 0.49 (43%) in r²SCAN+rVV10, 0.33 (29%) in optB88-vdW and 0.29 (25%) in RPBE. In rev-vdW-DF2, all of them were too strong. RPBE's error is mostly that of NH₃ and two alkanes, which it binds too weakly or not at all. In rev-vdW-DF2, 7 differences between them of over 0.2 eV (0.61 on average) were 25% off, and 100% had the right sign. So rev-vdW-DF2 missed our pass mark (0.2 eV and 25%, with differences under 50% off and 85% right in sign). Trends between faces are barely tested. No measured case had a halogen, a precursor or a large ligand, or was on Mo or a compound.", "No measured case had B, Si, P, a bare cluster or a C–C scission, and the error in an energy of formation grows with each atom.", "A random 75 early fragments were searched again, about three times as hard and from another seed. In rev-vdW-DF2 that found a state over 0.1 eV lower (3% of a mean formation energy) in 6 of them, by at most 0.8 eV. The larger ones among them had had about 50 to 65 starts on PET-MAD, where later ones have 112."], "first_starts_that_became_something_else_on_PET-MAD": {"2 B*": 10}, "formation_energy_eV": {"reaction": "2 BH3(g) → B2* + 3 H2(g)", "rev-vdW-DF2": -3.24, "r²SCAN+rVV10": -3.53, "optB88-vdW": -2.89, "RPBE": -2.66, "range": "0.87 eV, 28% of their mean size (0.64 eV without RPBE)", "signs": "agree"}, "formation_energy_per_atom_eV": {"rev-vdW-DF2": -1.62, "r²SCAN+rVV10": -1.76, "optB88-vdW": -1.44, "RPBE": -1.33}, "in_rev-vdW-DF2": {"bonded": "B to 3 Ir; B to 4 Ir", "bonds_to_the_slab_Å": {"B1–Ir(s)": [1.95, 2.26, 2.26], "B2–Ir(s)": [2.07, 2.07, 2.58, 2.58]}, "own_bonds_Å": {"B1–B2": 1.61}, "bader_charge_e": 0.43, "bader_charges_e": {"B1": 0.12, "B2": 0.3}, "work_function_eV": {"clean": 5.53, "with_it": 5.59}, "d_band_centre_of_the_bonded_atoms_when_clean_eV": -2.1, "largest_move_of_a_slab_atom_Å": 0.12, "wavenumbers_cm-1": "225 234 343 410 640 1086", "poses_and_their_eV_above_it_on_the_structures_mesh": [["B to 3 Ir; B to 4 Ir", 0.0], ["B to 3 Ir; B to 4 Ir", 0.23], ["B to 2 Ir; B to 5 Ir", 0.37], ["B to 3 Ir; B to 2 Ir", 0.52]], "structure_Å": "B1 0.00 0.00 0.38; B2 -1.00 -1.23 0.67; Ir(s) -1.46 0.38 -1.31; Ir(s) 0.66 -1.36 -1.31; Ir(s) 1.05 1.29 -0.64; Ir(s) -0.83 -3.19 0.04; Ir(s) -2.96 -1.46 0.04"}, "run_times": ["a search for a fragment's poses with the learned potential PET-MAD (74 atoms): 212 s on 16 vCPUs (Intel Xeon).", "relaxations with a learned potential, and not DFT (74 atoms): 6 s on one shared H100.", "rev-vdW-DF2 relaxation of a slab, 5 runs (72 to 74 atoms): 37 to 246 s each on 16 vCPUs (AMD EPYC, Intel Xeon).", "rev-vdW-DF2 single point on a slab, with a search for lower electronic states, 3 runs (72 to 74 atoms): 26 to 652 s each on 16 vCPUs (AMD EPYC, Intel Xeon).", "r²SCAN+rVV10 single point on a slab, with a search for lower electronic states, 2 runs (72 to 74 atoms): 165 to 303 s each on 16 vCPUs (AMD EPYC).", "optB88-vdW single point on a slab, with a search for lower electronic states, 2 runs (72 to 74 atoms): 40 to 59 s each on 16 vCPUs (AMD EPYC).", "RPBE single point on a slab, with a search for lower electronic states, 2 runs (72 to 74 atoms): 39 to 47 s each on 16 vCPUs (AMD EPYC).", "rev-vdW-DF2 force constants of an adsorbate by finite differences in the DFT code (74 atoms): 430 s on 16 vCPUs (Intel Xeon)."]}